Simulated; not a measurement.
{"formula": "Ba8SbP3Br4", "space_group": "R-3m", "property": "Bader charges", "method": {"name": "r²SCAN+rVV10, with Bader's analysis of the density", "program": "our DFT code", "known_error": "In our tests on over 100 crystals, our DFT code's and VASP's mean charges of an element differed by 0.01 e in the median, and by about 0.3 e at most, in perchlorates, where our DFT code's match a calculation with all the electrons."}, "notes": ["A Bader charge is not an oxidation state: in a salt it's usually smaller, and in an alloy it also counts how the atoms share the space.", "Our own script averages the atoms' charges, and gives any maximum of the density on a bond between two like atoms of a non-metal or metalloid to those atoms.", "The values leave out spin–orbit coupling.", "The remaining notes are on the crystal's structure and ground state.", "The gap in r²SCAN+rVV10 is typically 20 to 30% too narrow, by our tests.", "With spin–orbit coupling a gap in r²SCAN+rVV10 is usually too narrow, so it needn't be nearer the real one than the gap without."], "values": {"mean_charges_e": {"Ba": 1.37, "Sb": -1.8, "P": -1.9, "Br": -0.85}, "mean_basin_volumes_Å3": {"Ba": 30.3, "Sb": 54.7, "P": 44.8, "Br": 44.5}}, "structure": {"cell": {"a": 9.517, "c": 23.322}, "sites": [["Ba", "6c", 0, 0, 0.2613], ["Ba", "18h", 0.1606, 0.8394, 0.5931], ["Sb", "3a", 0, 0, 0], ["P", "9e", 0.5, 0, 0], ["Br", "3b", 0, 0, 0.5], ["Br", "9d", 0.5, 0, 0.5]], "relaxed_in": "r²SCAN+rVV10", "starting_structure": "a calculated one from the Alexandria database"}, "ground_state": {"method": "r²SCAN+rVV10", "program": "our DFT code", "energy_above_hull_meV_per_atom": 20, "magnetic_order": "none"}, "run_times": {"this_property": ["Our DFT code, r²SCAN+rVV10 single point with Bader charges (16 atoms, 4×4×4 k-mesh): 57 s on 4 vCPUs (Intel Xeon)."]}}